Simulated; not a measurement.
{"formula": "NaAlGe", "space_group": "P4/nmm", "property": "relaxed structure and ground state", "method": {"name": "SCAN", "program": "VASP 6.6.1", "in_general": "The crystal is relaxed with density functional theory in VASP, a plane-wave PAW code, using SCAN, a meta-GGA functional, with spin. DFT starts from a learned potential's guess (PET-MAD or PET-OMat) where that lies near the starting structure, and from the starting structure too where the guess goes far. A few collinear magnetic orders are tried wherever a moment survives, and the relaxation keeps the starting symmetry unless such an order lowers it. All this is at 0 K, for perfectly ordered crystals, without zero-point energy, spin–orbit coupling, a Hubbard U or long-range dispersion forces. VASP gives the energies, forces and stresses, and our own optimiser moves the atoms and the cell, with the stress corrected for the finite cutoff."}, "structure": {"origin_choice": 2, "cell": {"a": 4.14, "c": 7.308}, "sites": [["Na", "2c", 0.25, 0.25, 0.3607], ["Al", "2a", 0.75, 0.25, 0], ["Ge", "2c", 0.25, 0.25, 0.7855]], "relaxed_in": "SCAN", "starting_structure": "a measured one from the Crystallography Open Database", "before_relaxation": {"space_group": "P4/nmm", "origin_choice": 2, "cell": {"a": 4.164, "c": 7.427}, "sites": [["Na", "2c", 0.25, 0.25, 0.382], ["Al", "2a", 0.75, 0.25, 0], ["Ge", "2c", 0.25, 0.25, 0.783]]}}, "values": {"volume_Å3_per_atom": 20.88, "density_g_per_cm3": 3.25, "formation_energy_eV_per_atom": -0.246, "band_gap_eV": 0.0, "magnetic_order": "none"}, "measured": ["Measured at an unlisted temperature: a = 4.164 Å and c = 7.427 Å (Zeitschrift für Naturforschung B 34, 352, 1979; COD 7221266). The relaxed volume is 2.7% smaller. In the measured cell, the relaxed fractional coordinates put every atom within 0.16 Å of its measured place. One Na atom's 4 nearest Al in the measured crystal lie at a mean of 3.52 Å, and in the relaxed one the same atoms lie at a mean of 3.35 Å. One Na atom's 4 nearest Na in the measured crystal lie at a mean of 3.43 Å, and in the relaxed one the same atoms lie at a mean of 3.57 Å. Either the calculation or the measurement may be at fault, since published coordinates are often much less sure than the cell."], "notes_on_the_results": {"notes": ["Relaxed NaAlGe: space group P4/nmm, 6 atoms in the primitive cell, 20.88 Å³ per atom, 3.25 g/cm³", "Neighbours: Na has 5 Ge (1 at 3.10 and 4 at 3.12 Å), 4 Al at 3.35 Å and 4 Na at 3.57 Å. Al has 4 Ge at 2.60 Å, 4 Al at 2.93 Å and 4 Na at 3.35 Å. Ge has 4 Al at 2.60 Å and 5 Na (1 at 3.10 and 4 at 3.12 Å).", "DFT ends in this structure both from the starting structure and from a learned potential's guess.", "Formation energy: −0.246 eV per atom, from bcc Na (space group Im-3m), fcc Al (space group Fm-3m) and Ge (space group Fd-3m).", "Magnetism: no moments survive from a start with parallel spins.", "Band gap (SCAN): none, as the valence and conduction bands overlap, by at least 0.23 eV. The density of states at the Fermi level, averaged over about 0.1 eV, is 0.12 per eV per atom."]}, "run_times": {"this_calculation": ["VASP, SCAN single point, 3 runs (6 atoms): from 90 s (36 k-points, spin-polarised, light settings) to 2.0 min (384 k-points) on 4 vCPUs (Intel Xeon), summing to 5.2 min.", "The learned potential PET-OMat, finite-difference Hessian to precondition DFT's relaxation, 2 runs (6 atoms): 8 to 10 s each on 4 vCPUs (Intel Xeon).", "VASP, SCAN relaxation (6 atoms, 150 k-points, 4 steps): 3.2 min on 16 vCPUs (AMD EPYC).", "VASP, SCAN relaxation (6 atoms, 75 k-points, 4 steps): 3.7 min on 4 vCPUs (Intel Xeon).", "VASP, SCAN single point with band energies (6 atoms, 384 k-points, bands at 433 k-points): 9.3 min on 16 vCPUs (AMD EPYC).", "Together these used 4.0 vCPU-hours."]}}